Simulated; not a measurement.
{"formula": "SmBiW2O9", "space_group": "Pnma", "property": "electric field gradients and quadrupole couplings", "method": {"name": "r²SCAN", "program": "our DFT code", "known_error": "In our tests on 74 crystals, 83 quadrupole couplings of various elements lay typically 10% from the measured ones, and within 25% four times in five, though small ones can be far off."}, "notes": ["The gradients are for atoms at rest. Vzz is the tensor's principal value of largest size. A coupling is the size of eQVzz/h, for the isotope's tabulated quadrupole moment Q (Stone, IAEA, INDC(NDS)-0833, 2021, and for Bi arXiv:2503.19488). A site's number counts its element's sites in the structure's order. The gradients are calculated with harder PAW data than usual, which can change the gradients at elements other than Bi by about a tenth.", "Spin–orbit coupling is left out, which can move the gradients at and beside Bi and W. In our tests it moved some heavy elements' by next to nothing, and Bi's in Bi₂Se₃ by over half.", "Any hyperfine field from the 4f moments of Sm is left out.", "The remaining notes are on the crystal's structure and ground state.", "Sm is calculated as trivalent, with its 4f electrons held in the core, so their moment and levels are left out. Its PAW file is pslibrary's, regenerated with an added f projector that was set by agreement with VASP.", "Sm's empty 4f level may really lie below the conduction band, and narrow the gap.", "The gap in r²SCAN is usually too narrow, unless a real 4f level lies inside it.", "With spin–orbit coupling a gap in r²SCAN is usually too narrow, so it needn't be nearer the real one than the gap without.", "The ground state's values with spin–orbit coupling are our DFT code's without it, plus the changes that VASP finds in r²SCAN, since our DFT code can't add it with our PAW files that hold 4f electrons in the core."], "caution": "Some of these results are doubtful; see the notes after them.", "structure": {"cell": {"a": 32.444, "b": 5.67, "c": 4.005}, "sites": [["Sm", "4c", 0.167, 0.25, 0.2313], ["Bi", "4c", 0.0273, 0.25, 0.8032], ["W", "4c", 0.2938, 0.25, 0.2962], ["W", "4c", 0.422, 0.25, 0.7955], ["O", "4c", 0.24, 0.25, 0.2226], ["O", "4c", 0.2978, 0.25, 0.7402], ["O", "4c", 0.4277, 0.25, 0.2397], ["O", "8d", 0.0284, 0.5228, 0.2332], ["O", "8d", 0.1114, 0.5041, 0.2325], ["O", "8d", 0.1789, 0.0237, 0.7271]], "relaxed_in": "r²SCAN", "starting_structure": "a measured one from the Crystallography Open Database"}, "values": {"sites": {"Sm": {"Vzz_1e21_V_per_m2": null}, "Bi": {"Vzz_1e21_V_per_m2": -39.1, "asymmetry": 0.49, "Vzz_axis": "at 39° to its shortest bond (to O)", "isotope": "209Bi", "quadrupole_coupling_size_MHz": 399, "highest_NQR_line_MHz": 65.2}, "W1": {"Vzz_1e21_V_per_m2": 17.9, "asymmetry": 0.43}, "W2": {"Vzz_1e21_V_per_m2": 29.0, "asymmetry": 0.6}, "O1": {"Vzz_1e21_V_per_m2": 2.09, "asymmetry": 0.2, "isotope": "17O", "quadrupole_coupling_size_MHz": 1.29, "highest_NQR_line_MHz": 0.385}, "O2": {"Vzz_1e21_V_per_m2": -2.59, "asymmetry": 0.83, "isotope": "17O", "quadrupole_coupling_size_MHz": 1.6, "highest_NQR_line_MHz": 0.436}, "O3": {"Vzz_1e21_V_per_m2": 3.14, "asymmetry": 0.42, "isotope": "17O", "quadrupole_coupling_size_MHz": 1.94, "highest_NQR_line_MHz": 0.564}, "O4": {"Vzz_1e21_V_per_m2": -3.75, "asymmetry": 0.5, "isotope": "17O", "quadrupole_coupling_size_MHz": 2.32, "highest_NQR_line_MHz": 0.667}, "O5": {"Vzz_1e21_V_per_m2": 2.03, "asymmetry": 0.44, "isotope": "17O", "quadrupole_coupling_size_MHz": 1.25, "highest_NQR_line_MHz": 0.363}, "O6": {"Vzz_1e21_V_per_m2": 2.91, "asymmetry": 0.36, "isotope": "17O", "quadrupole_coupling_size_MHz": 1.8, "highest_NQR_line_MHz": 0.528}}}, "ground_state": {"method": "r²SCAN", "program": "our DFT code", "energy_above_hull_meV_per_atom": 4, "magnetic_order_without_4f_moments": "none"}, "notes_on_the_results": {"notes": ["In 10²¹ V/m², Vzz comes out as +8.81 (asymmetry 0.79) at Sm. That isn't given as a value, since the 4f electrons are frozen as a round shell, which leaves out their own gradient.", "By Löwdin's projections, Bi's p orbital along the axis of Vzz holds 0.61 electrons, and the two across it 0.50 each on average. These counts move charge from anions to cations, so they compare only between sites with like neighbours, and to about 0.03 electron. In our tests an imbalance of under 0.2 electron followed the gradient poorly.", "Where the asymmetry is near 1, Vzz's sign and axis say little.", "The remaining notes are on the crystal's structure and ground state.", "The ground state's band edges weren't searched for again with spin–orbit coupling, so its gap with that may be too wide."]}, "run_times": {"this_property": ["Our DFT code, r²SCAN single point with electric field gradients (52 atoms, 56 k-points, 800 eV cutoff): 89 s on 16 vCPUs (AMD EPYC).", "Our DFT code, r²SCAN single point (52 atoms, 56 k-points): 78 s on 16 vCPUs (Intel Xeon).", "Together these used 45 vCPU-minutes."]}}